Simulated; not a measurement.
{"formula": "AuAlSn", "space_group": "C2/m", "property": "Bader charges", "method": {"name": "r²SCAN, with Bader's analysis of the density", "program": "our DFT code", "known_error": "In our tests on over 100 crystals, our DFT code's and VASP's mean charges of an element differed by 0.01 e in the median, and by about 0.3 e at most, in perchlorates, where our DFT code's match a calculation with all the electrons."}, "notes": ["A Bader charge is not an oxidation state: in a salt it's usually smaller, and in an alloy it also counts how the atoms share the space.", "Our own script averages the atoms' charges, and gives any maximum of the density on a bond between two like atoms of a non-metal or metalloid to those atoms.", "Electrons between the atoms, as in an electride, count as an atom's unless the density has a maximum there.", "The values leave out spin–orbit coupling.", "The remaining notes are on the crystal's structure and ground state.", "r²SCAN puts grey tin, the reference for Sn, about 0.1 eV per atom too far below white tin, the metal (against the real difference in Mehl et al., arXiv:2010.07168). So a metal's formation energy can be about 0.1 eV too high for each Sn atom, as our fit to measured intermetallics also finds, with a wide scatter. That changes its energy above the hull only where elemental Sn is a competing phase."], "caution": "The crystal's structure or ground state is in some doubt; see the notes after the results.", "values": {"mean_charges_e": {"Au": -2.09, "Al": 1.72, "Sn": 0.37}, "mean_basin_volumes_Å3": {"Au": 30.0, "Al": 8.4, "Sn": 23.5}}, "structure": {"cell": {"a": 6.727, "b": 5.457, "c": 6.975, "beta": 104.72}, "sites": [["Au", "4i", 0.1877, 0, 0.7826], ["Al", "4g", 0, 0.2538, 0], ["Sn", "4i", 0.2554, 0, 0.386]], "relaxed_in": "r²SCAN", "starting_structure": "a calculated one from the Alexandria database"}, "ground_state": {"method": "r²SCAN", "program": "our DFT code", "energy_above_hull_meV_per_atom": 112, "magnetic_order": "none"}, "notes_on_the_results": {"notes": ["The remaining notes are on the crystal's structure and ground state.", "Started from a learned potential's guess instead, DFT relaxes the crystal into another form, with space group C2/m and 21.05 Å³ per atom, which is 11 meV per atom lower, and which the energy above the hull doesn't count."]}, "run_times": {"this_property": ["Our DFT code, r²SCAN single point with Bader charges (6 atoms, 768 k-points): 71 s on 4 vCPUs (Intel Xeon)."]}}